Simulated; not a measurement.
{"formula": "PdPt2F9", "space_group": "C2", "property": "magnetic ground state among collinear orders", "method": {"name": "r²SCAN", "program": "dft", "known_error": "On insulators without a U in our tests, it told rightly whether a magnet has a net moment or is an antiferromagnet in 124 of 135, missed measured ordered moments by 0.4 μB on average, and gave an order to 9 of 22 that really have none. Its competing phases and elements may have used any of our builds. Put on one zero, their energies agreed within 0.13 meV per atom in nine of ten, but about one magnetic run in fifty ended in another state."}, "notes": ["The moments are spins alone, and a site's is that within a sphere whose radius is about 0.4 of its atom's shortest bond.", "A label such as F3 counts that element's sites, in the structure's order.", "The values with spin–orbit coupling rest on a further run, with no atom moved and the spins started along c. All the others leave it out."], "caution": "Some of these results are doubtful; see the notes after them.", "values": {"magnetic_order": "ferromagnetic", "kind_of_order_is_decided_in_this_method": null, "net_moment_μB_per_formula_unit": 1.0, "magnetisation_T": 0.071, "site_moments_μB": {"Pd": 0.87, "Pt": -0.05, "F3": 0.04}, "with_spin_orbit": {"sizes_of_spin_moments_μB": {"Pd": 0.86}, "net_spin_moment_μB_per_formula_unit": 0.99}, "without_it_on_the_same_k_points": {"sizes_of_spin_moments_μB": {"Pd": 0.87}, "net_spin_moment_μB_per_formula_unit": 1.0}, "list_of_orders_from_another_structure_or_filling": [{"order": "parallel spins (1.1 μB on Pd)", "energy_meV_per_magnetic_atom": 0}, {"order": "spins opposed in none of the Pd–Pd pairs at 5.17 Å and all at 7.45 Å (1.1 μB on Pd)", "energy_meV_per_magnetic_atom": 26}, {"order": "spins opposed in 2/3 of the Pd–Pd pairs at 5.17 Å and all at 7.45 Å (1.1 μB on Pd)", "energy_meV_per_magnetic_atom": 42}, {"order": "spins opposed in 2/3 of the Pd–Pd pairs at 5.17 Å and none at 7.45 Å (1.1 μB on Pd)", "energy_meV_per_magnetic_atom": 52}]}, "structure": {"cell": {"a": 8.879, "b": 4.937, "c": 7.528, "beta": 92.85}, "sites": [["Pd", "2a", 0, 0, 0], ["Pt", "4c", 0.1709, 0.4665, 0.6526], ["F", "2b", 0, 0.3018, 0.5], ["F", "4c", 0.0334, 0.6407, 0.8071], ["F", "4c", 0.165, 0.1168, 0.2006], ["F", "4c", 0.1689, 0.7992, 0.4988], ["F", "4c", 0.1699, 0.1541, 0.8053]], "relaxed_in": "r²SCAN", "starting_structure": "a calculated one, made by putting other elements into a structure from the Materials Project or the Crystallography Open Database and relaxing it with the learned potential PET-OMat"}, "ground_state": {"method": "r²SCAN", "program": "dft", "energy_above_hull_meV_per_atom": 79}, "notes_on_the_results": {"notes": ["By their coarse meshes of k-points, the list's energies can be several meV off.", "The runs in the list of orders may have had another structure, spin state or filling of the orbitals than the ground state, so their energies needn't measure the coupling of its spins.", "The crystal's relaxation began in space group P321 with 12 atoms in the primitive cell, and didn't keep that symmetry.", "This is the lowest state found from 15 collinear starts and from another calculation's result. The list's distances and energies, per Pd, are from rougher runs with fewer k-points, on the structure to which parallel spins first relaxed. With the two compared states relaxed and with the full k-points, the best other state lies 1.2 meV per Pd higher. The two may differ in their structure, moments or orbitals as well as their order, so that needn't be a coupling of the spins, and the lead may be smaller. The list leaves out the state without moments, which lies at +433.", "Parallel spins end 38 meV per Pd lower from a later start than from an earlier one, which may come from another structure, other moments or another filling of the orbitals.", "Without a U, the gap in r²SCAN of a compound with moments on an open d shell can be several times too narrow.", "The search for the ground state also went on from the structure and moments of another calculation of this crystal, which had ended lower than its usual starts, and whose times aren't counted here.", "Another kind of magnetic order may lie about as low."]}}